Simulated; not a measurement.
{"formula": "Pt2AuZn3", "space_group": "P4/mmm", "property": "relaxed structure and formation energy", "method": {"name": "r²SCAN", "program": "our DFT code", "known_error": "On alloys and other crystals with few anions or none in our tests, it missed measured formation enthalpies by 0.05 eV per atom and volumes by 1.5% on average. Its competing phases and elements may have used any of our builds. Put on one zero, their energies agreed within 0.13 meV per atom in nine of ten, but about one magnetic run in fifty ended in another state."}, "notes": ["A learned potential took the relaxation's first steps, and DFT finished it. No distortion of lower symmetry was looked for, except any that an order of spins or orbitals brings, so the crystal may be unstable against one.", "The values with spin–orbit coupling rest on a further run, with no atom moved. All the others leave it out. In our tests on six compounds, our DFT code and VASP differed by 0.01 eV per atom on average in the coupling's effect on the formation energy.", "The hull is built from a list of measured and predicted phases of these elements, in the same method. Most of those were relaxed by a learned potential and then loosely by DFT, which in a few left the potential's cell as it was.", "In our tests the cohesive energies of 22 transition metals missed by 0.4 eV per atom on average, and a compound carries its elements' errors in proportion.", "The states at the Fermi level are averaged over about 0.1 eV.", "A label such as Zn1 counts that element's sites, in the structure's order.", "The formation energy is relative to fcc Pt, fcc Au and hcp Zn.", "Our list of phases has no other structure of this formula, so none was compared."], "values": {"formation_energy_eV_per_atom": -0.491, "energy_above_hull_meV_per_atom": 8, "cohesive_energy_eV_per_atom": 3.69, "band_gap_eV": 0.0, "states_at_fermi_level_per_eV_per_atom": 0.25, "unenhanced_sommerfeld_coefficient_mJ_per_K2_per_mol_of_atoms": 0.59, "density_g_per_cm3": 14.78, "volume_Å3_per_atom": 14.67, "magnetic_order": "none", "formation_energy_with_spin_orbit_eV_per_atom": -0.472, "band_gap_with_spin_orbit_eV": 0.0, "states_at_fermi_level_with_spin_orbit_per_eV_per_atom": 0.26, "dimensions_of_bonding": 3, "is_polar": false, "nearest_neighbours_Å": {"Pt–Zn": 2.64, "Au–Zn": 2.8}, "neighbours": {"Pt": "8 Zn (4 at 2.64 and 4 at 2.67 Å) and 4 Pt at 2.87 Å [cuboctahedron]", "Au": "8 Zn at 2.80 Å and 4 Au at 2.87 Å [cuboctahedron]", "Zn1": "8 Pt at 2.67 Å and 4 Zn at 2.87 Å [cuboctahedron]", "Zn2": "4 Pt at 2.64 Å, 4 Au at 2.80 Å and 4 Zn at 2.87 Å [cuboctahedron]"}, "shortest_distances_of_other_pairs_Å": {"Pt–Au": 3.62}, "lowest_mixture_of_other_formulas": [{"formula": "PtZn", "space_group": "P4/mmm", "share_of_atoms": 0.667, "formation_energy_eV_per_atom": -0.632, "structure_is_from": "the Materials Project"}, {"formula": "AuZn", "space_group": "P2_13", "share_of_atoms": 0.333, "formation_energy_eV_per_atom": -0.232, "structure_is_by_analogy": true}], "energy_above_that_mixture_meV_per_atom": 8}, "structure": {"cell": {"a": 2.865, "c": 10.721}, "sites": [["Pt", "2g", 0, 0, 0.3377], ["Au", "1a", 0, 0, 0], ["Zn", "1d", 0.5, 0.5, 0.5], ["Zn", "2h", 0.5, 0.5, 0.1797]], "relaxed_in": "r²SCAN", "before_relaxation": {"source": "a calculated one from the Alexandria database", "space_group": "P4/mmm", "cell": {"a": 2.922, "c": 10.647}, "sites": [["Pt", "2g", 0, 0, 0.3374], ["Au", "1a", 0, 0, 0], ["Zn", "1d", 0.5, 0.5, 0.5], ["Zn", "2h", 0.5, 0.5, 0.1786]]}}, "notes_on_the_results": {"notes": ["The AuZn in the mixture lies 10 meV per atom below a measured form, which is in space group Pm-3m (COD 1510322).", "The relaxed crystal is itself among the listed phases, one from Alexandria.", "No lower state came from starting with parallel spins."]}, "run_times": {"relaxation_and_ground_state": ["The learned potential PET-MAD, first guess at the structure, which DFT may not use (6 atoms): 20 s on 4 vCPUs (AMD EPYC).", "Our DFT code, r²SCAN single point, 5 runs (6 atoms): from 6 s (392 k-points, light settings) to 11 s (972 k-points) on 4 vCPUs (AMD EPYC), summing to 43 s.", "Our DFT code, r²SCAN relaxation (6 atoms, 486 k-points, 6 steps): 17 s on 4 vCPUs (AMD EPYC).", "Our DFT code, r²SCAN relaxation (6 atoms, 972 k-points, 5 steps): 10 s on 16 vCPUs (AMD EPYC).", "Our DFT code, r²SCAN single point with band energies (6 atoms, 484 k-points, bands at 241 k-points): 15 s on 4 vCPUs (AMD EPYC).", "Our DFT code, r²SCAN single point with density of states (6 atoms, 200 k-points, 1,600-point k-mesh for the density of states): 13 s on 4 vCPUs (AMD EPYC).", "Our DFT code, r²SCAN+SOC single point with density of states (6 atoms, 200 k-points, 1,600-point k-mesh for the density of states): 14 s on 16 vCPUs (AMD EPYC).", "Together these used 14 vCPU-minutes."]}}